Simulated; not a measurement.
{"formula": "GdYO2(OH)2", "space_group": "Pm", "property": "refractive index and optical absorption", "method": {"name": "r²SCAN by independent particles, moved to HSE06's gap, without excitons, local fields, phonons or spin–orbit coupling", "program": "dft", "known_error": "We have no test on magnets, and in our tests on 54 other crystals with direct gaps over 1.2 eV, it missed the refractive index measured below the gap by 3% on average."}, "notes": ["In a magnet one shift for all transitions is crude, and those within an ion's own shell, which colour many such crystals, are missing. r²SCAN misplaces the f levels of Gd, so the transitions from or to them are unreliable.", "The remaining notes are on the crystal's structure and ground state.", "The gap in r²SCAN is typically 20 to 30% too narrow, by our tests.", "r²SCAN can choose the wrong magnetic order, or give one to a crystal that really has none."], "values": {"refractive_index_at_long_wavelengths": 1.85, "electronic_permittivity": 3.43, "refractive_index_at_589_nm": 1.88, "refractive_index_at_589_nm_by_polarisation": {"perpendicular to the ab plane": 1.84, "along b": 1.89, "along a": 1.89}, "birefringence_at_long_wavelengths": 0.049, "birefringence_at_589_nm": 0.051, "abbe_number": 49, "onset_of_direct_absorption_at_1_per_μm_eV": 6.13, "onset_above_band_gap_eV": 0.5, "onset_of_direct_absorption_at_10_per_μm_eV": 6.35, "direct_absorption_at_589_nm_per_μm": 0, "efficiency_of_an_ideal_solar_cell_0.5_μm_thick_by_direct_absorption_percent": 0.0}, "structure": {"cell": {"a": 4.323, "b": 3.674, "c": 6.025, "beta": 108.84}, "sites": [["Gd", "1a", 0, 0, 0], ["Y", "1b", 0.3354, 0.5, 0.621], ["O", "1a", 0.4221, 0, 0.3767], ["O", "1a", 0.4301, 0, 0.8554], ["O", "1b", 0.8997, 0.5, 0.7577], ["O", "1b", 0.9186, 0.5, 0.2537], ["H", "1a", 0.6519, 0, 0.3964], ["H", "1b", 0.6922, 0.5, 0.2444]], "relaxed_in": "r²SCAN", "starting_structure": "a calculated one from the Open Quantum Materials Database"}, "ground_state": {"method": "r²SCAN", "program": "dft", "energy_above_hull_meV_per_atom": 1, "magnetic_order": "antiferromagnetic"}, "notes_on_the_results": {"notes": ["Every transition is moved up by 1.10 eV, which makes the least direct gap 5.70 eV, as in HSE06. The band gap in HSE06 is 5.63 eV, and without phonons nothing is absorbed between the two.", "The transition across r²SCAN's least direct gap is weak: its Kane energy 2|p|²/m is 0.42 eV, as a mean over polarisations. The first transition at that point whose mean Kane energy is 1 eV or more lies 0.42 eV higher.", "Direct absorption that is under 1 per μm, but can still matter in a thick piece, begins at the least direct gap of 5.70 eV.", "Some polarisation reaches 1 per μm at 5.79 eV, and at 6.30 eV all of them do, a spread of 0.50 eV. The first polarisation lies at 3° from a and the last at 8° from c, 83° apart.", "Up to 13 eV, the mean ε₂, smoothed by 0.1 eV, has peaks of 4.3 at 9.7 eV and 5.8 at 11.6 eV.", "The onsets share the error of HSE06's gap. In our tests on crystals other than halides to which it gave 4 to 6 eV, HSE06 missed 14 measured band gaps by 0.4 eV on average, nearly always too narrow, and 28 edges of absorption by as much, either way."]}, "run_times": {"this_property": ["HSE06 single point with band energies (16 atoms, 36 k-points, bands at 5 k-points, spin-polarised): 25 s on 16 vCPUs (AMD EPYC).", "r²SCAN single point with independent-particle optics (16 atoms, 210 k-points, 105-point k-mesh for the optics, 132 bands, k·p interpolation between the k-points, spin-polarised): 45 s on 16 vCPUs (AMD EPYC).", "r²SCAN single point with independent-particle optics (16 atoms, 210 k-points, 1 k-point for the optics, 62 empty bands, spin-polarised): 54 s on 16 vCPUs (AMD EPYC).", "Together these used 33 vCPU-minutes."]}}